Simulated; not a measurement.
{"material": "SnSb₂Te₄ on In₂Se₃-oct", "family": "stacked monolayers of unlike semiconductors", "design": {"first": "In2Se3-oct", "second": "SnSb2Te4"}, "what": "The band offsets of one monolayer on another. The barrier for an electron is the second sheet's conduction edge less the first's, and for a hole the first's valence edge less the second's. Where a sheet's two faces are of different elements, the one named last faces the other sheet. A polar sheet's free structure may be given either way up. No sheet's stability was tested. Structures are Cartesian, in Å.", "method": "The programs are VASP 6.6.1 (our patched build r9) and our DFT code, both without spin polarisation. Each free sheet is relaxed in r²SCAN+rVV10 in VASP, within its structure type, after a rough relaxation in PBEsol. Its band edges against the vacuum are from HSE06 in VASP, plus a shift by spin–orbit coupling. Its r²SCAN edges, which are given for comparison, are also VASP's, without the coupling. For In₂Se₃-oct, the spin–orbit shift is from r²SCAN in VASP. The rise in the vacuum level across In₂Se₃-oct is from HSE06 in VASP, without the coupling. For SnSb₂Te₄, the spin–orbit shift is from r²SCAN in VASP. A slightly strained common cell gives the spacing, the binding and the dipole that joining makes, which is added to the offsets. The stack is relaxed in r²SCAN+rVV10 in VASP, with no dipole correction, and then in our DFT code, with a dipole correction, to forces of 0.03 eV/Å. Its binding and dipole are from single points in r²SCAN+rVV10 in our DFT code, with a dipole correction and without spin–orbit coupling. The common cell stands for a twisted or incommensurate stack, on which the spacing and binding depend. The sheets' mixing of states and screening of each other are left out, as are excitons, and an alloy is one ordered cell. The check against measurements used only VASP, with spin–orbit shifts from r²SCAN, so the steps in our DFT code are untested against measurement.", "check_against_measurements": {"summary": "No barrier for electrons was scored against a measurement in this family. Five between dichalcogenides of Mo, W or Pt were missed by 0.07 eV on average (Baranowski 2017, Li 2021, Catanzaro 2023, Zhao 2024, Zhang 2025). The one that was found for another sheet, from MoS₂ into BN, is converted from two measurements for holes that disagree (Xing 2020, Huberich 2026), and the calculation is 1.3 eV under their mean. The barrier for holes failed its check, mostly through doubtful measurements that it missed by up to 2.8 eV, as from WSe₂ into SnS₂ (Zribi 2019). It was 0.4 to 0.5 eV too small into BN from three dichalcogenides (Ulstrup 2019, Sushko 2020, Magorrian 2022), and 0.4 too large from MoSe₂ into PbI₂ (Xiao 2020). From WS₂ into GaS it is 0.97 eV, against 0.58 for stoichiometric GaS and 0.92 for a sulphur-poor film (Lu 2021). The least change below is a guess from those misses. No binding energy was checked.", "properties": {"barrier for electrons": {"bar": "unchecked", "least_change_taken_as_resolved": "0.6 eV"}}, "failed": {"barrier for holes": "an error in a change of 1.12 eV, against a bar of 0.35 and 1.07 for predicting no change, mostly through three doubtful measurements among nine"}}, "caution": "Some of these results are doubtful; see the notes after them.", "first": {"name": "In2Se3-oct", "formula": "In2Se3", "structure_type": "the polar α form, whose octahedral In is nearer the other sheet for oct, and whose tetrahedral In for tet", "edges_against_the_facing_vacuum_eV": {"r2SCAN": {"valence": -6.705, "conduction": -5.499}, "HSE06": {"valence": -6.989, "conduction": -5.432}, "HSE06_with_spin_orbit_shift": {"valence": -6.934, "conduction": -5.43}}, "edges_in_this_cell's_zone": ["Γ", "Γ"], "gap_eV": 1.504, "least_direct_gap_eV": 1.504, "vacuum_rise_from_far_to_facing_side_eV": 1.433, "before_relaxing": {"symbols": ["Se", "In", "Se", "In", "Se"], "cell": [[4.0348, 0.0, 0.0], [-2.0174, 3.494239, 0.0], [0.0, 0.0, 20.217328]], "positions": [[0.0, 0.0, 7.0], [0.0, 2.329493, 8.199109], [0.0, 2.329493, 10.819109], [2.0174, 1.164746, 12.018218], [0.0, 0.0, 13.217328]]}, "relaxed": {"symbols": ["Se", "In", "Se", "In", "Se"], "cell": [[4.032916, 0.0, 0.0], [-2.016458, 3.492607, 0.0], [0.0, 0.0, 20.744168]], "positions": [[0.0, 0.0, 7.0], [-0.0, 2.328405, 8.237844], [-0.0, 2.328405, 10.748834], [2.016458, 1.164202, 12.42927], [0.0, 0.0, 13.744168]]}}, "second": {"name": "SnSb2Te4", "formula": "SnSb2Te4", "structure_type": "seven planes, like GeBi₂Te₄", "edges_against_the_facing_vacuum_eV": {"r2SCAN": {"valence": -5.018, "conduction": -4.162}, "HSE06": {"valence": -5.117, "conduction": -4.16}, "HSE06_with_spin_orbit_shift": {"valence": -5.003, "conduction": -4.419}}, "edges_in_this_cell's_zone": ["0.12 Å⁻¹ from Γ", "Γ"], "gap_eV": 0.585, "least_direct_gap_eV": 0.7, "vacuum_rise_from_far_to_facing_side_eV": 0.0, "before_relaxing": {"symbols": ["Sn", "Te", "Te", "Sb", "Sb", "Te", "Te"], "cell": [[4.36111, 0.0, 0.0], [-2.180555, 3.776832, 0.0], [0.0, 0.0, 25.060336]], "positions": [[0.0, 0.0, 12.530168], [0.0, 2.517888, 10.63714], [2.180555, 1.258944, 14.423196], [2.180555, 1.258944, 8.655442], [-0.0, 2.517888, 16.404894], [0.0, 0.0, 7.0], [0.0, 0.0, 18.060336]]}, "relaxed": {"symbols": ["Sn", "Te", "Te", "Sb", "Sb", "Te", "Te"], "cell": [[4.321106, 0.0, 0.0], [-2.160553, 3.742188, 0.0], [0.0, 0.0, 25.060537]], "positions": [[0.0, 0.0, 12.530268], [-0.0, 2.494792, 10.636823], [2.160553, 1.247396, 14.423714], [2.160553, 1.247396, 8.658553], [-0.0, 2.494792, 16.401983], [0.0, 0.0, 7.0], [0.0, 0.0, 18.060537]]}}, "alignment": "type III, with the conduction edge of In₂Se₃-oct 0.18 eV below the valence edge of SnSb₂Te₄", "barriers_from_first_into_second_eV": {"electron": 0.768, "hole": -1.687}, "stack": {"principal_strains": [[-0.0271, -0.0271], [0.0295, 0.0295]], "spacing_A": 3.435, "rigid_binding_meV_per_A2": 14.25, "rise_of_second_sheet_by_the_dipole_eV": -0.243, "before_relaxing": {"symbols": ["Se", "In", "Se", "In", "Se", "Se", "In", "Se", "In", "Se", "Se", "In", "Se", "In", "Se", "Se", "In", "Se", "In", "Se", "Se", "In", "Se", "In", "Se", "Se", "In", "Se", "In", "Se", "Se", "In", "Se", "In", "Se", "Se", "In", "Se", "In", "Se", "Se", "In", "Se", "In", "Se", "Sn", "Te", "Te", "Sb", "Sb", "Te", "Te", "Sn", "Te", "Te", "Sb", "Sb", "Te", "Te", "Sn", "Te", "Te", "Sb", "Sb", "Te", "Te", "Sn", "Te", "Te", "Sb", "Sb", "Te", "Te", "Sn", "Te", "Te", "Sb", "Sb", "Te", "Te", "Sn", "Te", "Te", "Sb", "Sb", "Te", "Te", "Sn", "Te", "Te", "Sb", "Sb", "Te", "Te"], "cell": [[11.770374, 0.0, 0.0], [-5.885187, 10.193442, 0.0], [0.0, 0.0, 35.233705]], "positions": [[0.0, 0.0, 7.0], [0.0, 2.26521, 8.237844], [0.0, 2.26521, 10.748834], [1.961729, 1.132604, 12.42927], [0.0, 0.0, 13.744168], [-1.961729, 3.397814, 7.0], [-1.961729, 5.663024, 8.237844], [-1.961729, 5.663024, 10.748834], [0.0, 4.530418, 12.42927], [-1.961729, 3.397814, 13.744168], [-3.923458, 6.795628, 7.0], [-3.923458, 9.060837, 8.237844], [-3.923458, 9.060837, 10.748834], [-1.961729, 7.928232, 12.42927], [-3.923458, 6.795628, 13.744168], [3.923458, 0.0, 7.0], [3.923458, 2.26521, 8.237844], [3.923458, 2.26521, 10.748834], [5.885187, 1.132604, 12.42927], [3.923458, 0.0, 13.744168], [1.961729, 3.397814, 7.0], [1.961729, 5.663024, 8.237844], [1.961729, 5.663024, 10.748834], [3.923458, 4.530418, 12.42927], [1.961729, 3.397814, 13.744168], [0.0, 6.795628, 7.0], [0.0, 9.060837, 8.237844], [0.0, 9.060837, 10.748834], [1.961729, 7.928232, 12.42927], [0.0, 6.795628, 13.744168], [7.846916, 0.0, 7.0], [7.846916, 2.26521, 8.237844], [7.846916, 2.26521, 10.748834], [9.808645, 1.132604, 12.42927], [7.846916, 0.0, 13.744168], [5.885187, 3.397814, 7.0], [5.885187, 5.663024, 8.237844], [5.885187, 5.663024, 10.748834], [7.846916, 4.530418, 12.42927], [5.885187, 3.397814, 13.744168], [3.923458, 6.795628, 7.0], [3.923458, 9.060837, 8.237844], [3.923458, 9.060837, 10.748834], [5.885187, 7.928232, 12.42927], [3.923458, 6.795628, 13.744168], [7.876669, 1.626206, 22.703437], [5.354446, 1.140804, 24.596882], [6.195187, 3.567814, 20.809991], [6.195187, 3.567814, 26.575152], [5.354446, 1.140804, 18.831722], [7.876669, 1.626206, 28.233705], [7.876669, 1.626206, 17.173168], [7.035928, 5.994824, 22.703437], [4.513705, 5.509422, 24.596882], [5.354446, 7.936432, 20.809991], [5.354446, 7.936432, 26.575152], [4.513705, 5.509422, 18.831722], [7.035928, 5.994824, 28.233705], [7.035928, 5.994824, 17.173168], [3.672964, 3.082412, 22.703437], [1.150741, 2.59701, 24.596882], [1.991482, 5.02402, 20.809991], [1.991482, 5.02402, 26.575152], [1.150741, 2.59701, 18.831722], [3.672964, 3.082412, 28.233705], [3.672964, 3.082412, 17.173168], [0.31, 0.17, 22.703437], [3.672964, 9.87804, 24.596882], [10.398892, 2.111608, 20.809991], [10.398892, 2.111608, 26.575152], [3.672964, 9.87804, 18.831722], [0.31, 0.17, 28.233705], [0.31, 0.17, 17.173168], [2.832223, 7.45103, 22.703437], [0.31, 6.965628, 24.596882], [1.150741, 9.392638, 20.809991], [1.150741, 9.392638, 26.575152], [0.31, 6.965628, 18.831722], [2.832223, 7.45103, 28.233705], [2.832223, 7.45103, 17.173168], [-0.530741, 4.538618, 22.703437], [8.71741, 4.053216, 24.596882], [-2.212223, 6.480226, 20.809991], [-2.212223, 6.480226, 26.575152], [8.71741, 4.053216, 18.831722], [-0.530741, 4.538618, 28.233705], [-0.530741, 4.538618, 17.173168], [-1.371482, 8.907236, 22.703437], [-3.893705, 8.421834, 24.596882], [2.832223, 0.655402, 20.809991], [2.832223, 0.655402, 26.575152], [-3.893705, 8.421834, 18.831722], [-1.371482, 8.907236, 28.233705], [-1.371482, 8.907236, 17.173168]]}, "relaxed": {"symbols": ["Se", "In", "Se", "In", "Se", "Se", "In", "Se", "In", "Se", "Se", "In", "Se", "In", "Se", "Se", "In", "Se", "In", "Se", "Se", "In", "Se", "In", "Se", "Se", "In", "Se", "In", "Se", "Se", "In", "Se", "In", "Se", "Se", "In", "Se", "In", "Se", "Se", "In", "Se", "In", "Se", "Sn", "Te", "Te", "Sb", "Sb", "Te", "Te", "Sn", "Te", "Te", "Sb", "Sb", "Te", "Te", "Sn", "Te", "Te", "Sb", "Sb", "Te", "Te", "Sn", "Te", "Te", "Sb", "Sb", "Te", "Te", "Sn", "Te", "Te", "Sb", "Sb", "Te", "Te", "Sn", "Te", "Te", "Sb", "Sb", "Te", "Te", "Sn", "Te", "Te", "Sb", "Sb", "Te", "Te"], "cell": [[11.770374, 0.0, 0.0], [-5.885187, 10.193442, 0.0], [0.0, 0.0, 35.299063]], "positions": [[11.764721, 0.001966, 7.055293], [0.001065, 2.25818, 8.373021], [-0.019701, 2.282863, 10.876738], [1.93443, 1.144171, 12.556285], [5.861045, 10.170113, 13.890543], [9.799364, 3.394859, 7.092803], [-1.955943, 5.651644, 8.4065], [-1.966767, 5.672245, 10.91294], [-0.028002, 4.539086, 12.641903], [9.784804, 3.37144, 13.98851], [-3.905178, 6.783938, 7.077252], [-3.924849, 9.064557, 8.347906], [-3.905358, 9.063268, 10.850039], [-1.931683, 7.953907, 12.606121], [-3.910359, 6.841498, 13.942991], [3.934527, 0.015023, 7.081702], [3.923552, 2.275766, 8.394243], [3.930443, 2.25924, 10.901667], [5.891477, 1.133071, 12.642554], [3.887895, 0.037175, 13.964308], [1.965129, 3.409152, 7.094914], [1.968616, 5.668726, 8.411784], [1.953147, 5.644316, 10.918434], [3.909341, 4.501863, 12.632552], [1.927094, 3.382942, 13.986429], [0.002772, 6.793742, 7.110294], [-0.014641, 9.060704, 8.405319], [0.021454, 9.066681, 10.912551], [1.976152, 7.893522, 12.62386], [0.002016, 6.804239, 14.011768], [1.943582, 10.188115, 7.087066], [7.847202, 2.251125, 8.397079], [7.827896, 2.279319, 10.905143], [9.782117, 1.129162, 12.56618], [1.968412, 10.161659, 13.978398], [5.891697, 3.391105, 7.091629], [5.901789, 5.663176, 8.377795], [5.876119, 5.632856, 10.883029], [7.846317, 4.54807, 12.632326], [5.892418, 3.402385, 14.006206], [3.925532, 6.776748, 7.080609], [3.922307, 9.053242, 8.355426], [3.906127, 9.054168, 10.858025], [5.895949, 7.916306, 12.508704], [3.976359, 6.780727, 13.952154], [7.881592, 1.622633, 22.794863], [5.36085, 1.142215, 24.647659], [6.191874, 3.567739, 20.927888], [6.198562, 3.56557, 26.573886], [5.360104, 1.15001, 18.990141], [7.88136, 1.628103, 28.184108], [7.88649, 1.657158, 17.38938], [7.044099, 5.997612, 22.796109], [4.511919, 5.504971, 24.644443], [5.351325, 7.938569, 20.934588], [5.354531, 7.935096, 26.590258], [4.52084, 5.502921, 19.002377], [7.037102, 5.999975, 28.183099], [7.003626, 5.979412, 17.408629], [3.668863, 3.092491, 22.796031], [1.152641, 2.593968, 24.642808], [1.9932, 5.021226, 20.972798], [1.995696, 5.026289, 26.58416], [1.160011, 2.604417, 19.008568], [3.670031, 3.080123, 28.183965], [3.681153, 3.071972, 17.3923], [0.309446, 0.172041, 22.798019], [3.676129, 9.885264, 24.639264], [10.399423, 2.120691, 20.944577], [10.395383, 2.111358, 26.584553], [3.662752, 9.88336, 19.016926], [0.310188, 0.169478, 28.181117], [0.334871, 0.184883, 17.440839], [2.826183, 7.450908, 22.790601], [0.313781, 6.969022, 24.64666], [1.160833, 9.402115, 20.948717], [1.146315, 9.397856, 26.581519], [0.309646, 6.96853, 18.99295], [2.83823, 7.44894, 28.183314], [2.800855, 7.469033, 17.406297], [-0.524068, 4.542793, 22.786096], [8.711402, 4.058016, 24.647018], [-2.215562, 6.482639, 20.963644], [-2.21099, 6.475951, 26.585179], [8.711921, 4.047553, 18.993121], [-0.531465, 4.542385, 28.184339], [-0.513968, 4.553344, 17.392284], [-1.373256, 8.899473, 22.792064], [-3.892957, 8.422128, 24.636771], [2.843134, 0.649521, 20.934519], [2.838179, 0.661836, 26.584038], [-3.886117, 8.424031, 19.022893], [-1.367085, 8.909908, 28.183733], [-1.350853, 8.874737, 17.398797]]}}, "notes_on_the_results": {"warnings": ["Whatever its alignment is said to be, the junction has next to no gap, by HSE06's or r²SCAN's edges or at the k-points of the strained stack. Electrons can then cross between the sheets, which the stack's coarse k-mesh counts badly, so the dipole, the barriers and the type of alignment are unreliable."]}, "run_times": ["relaxation in r²SCAN+rVV10, in our DFT code (94 atoms): 102 s on 16 vCPUs (AMD EPYC).", "single point in r²SCAN+rVV10, in our DFT code, 3 runs (45 to 94 atoms): 17 to 92 s each on 16 vCPUs (AMD EPYC, Intel Xeon)."]}